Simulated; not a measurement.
{"formula": "Yb3Ni", "space_group": "Pnma", "property": "plasma frequency and Fermi velocity", "method": {"name": "r²SCAN", "program": "The DFT code and BoltzTraP2 26.3.1", "known_error": "In our tests on 28 metals, its plasma frequencies missed the measured ones by 13% in the median and were mostly too high, most of all in the magnets Fe and FeSn, at 1.7 and 2.6 times the measured."}, "notes": ["BoltzTraP2 interpolated the bands from 616 irreducible k-points. The sums over the Fermi surface are at 300 K, without spin–orbit coupling. The plasma frequency is Drude's, unscreened. All electrons are taken to have one mean free path λ, which isn't calculated. Correlations that make electrons heavier are left out.", "The remaining notes are on the crystal's structure and ground state.", "r²SCAN binds trivalent Yb too weakly, by about 0.6 eV for each Yb atom beyond its usual error, and divalent YbCl₂ by 0.4, in our tests against measurement. It also puts Yb's filled 4f levels too high, which narrows the gap of a compound of divalent Yb or closes it."], "caution": "The crystal's structure or ground state is in some doubt; see the notes after the results.", "values": {"plasma_frequency_eV": 1.61, "rms_fermi_velocity_1e5_m_per_s": 1.79, "resistivity_times_mean_free_path_1e-16_ohm_m2": 36.6, "lowest_plasma_frequency_eV": 1.32, "highest_plasma_frequency_eV": 1.84, "resistivity_times_mean_free_path_along_best_axis_1e-16_ohm_m2": 29.9, "resistivity_times_mean_free_path_along_worst_axis_1e-16_ohm_m2": 49.2}, "structure": {"cell": {"a": 7.252, "b": 9.226, "c": 6.227}, "sites": [["Yb", "4c", 0.0399, 0.25, 0.1411], ["Yb", "8d", 0.1735, 0.0652, 0.6619], ["Ni", "4c", 0.3792, 0.25, 0.9504]], "relaxed_in": "r²SCAN", "starting_structure": "a calculated one from the Materials Project"}, "ground_state": {"method": "r²SCAN", "program": "dft", "energy_above_hull_meV_per_atom": 0, "magnetic_order": "none"}, "notes_on_the_results": {"notes": ["The plasma frequency is 1.84 eV along c, 1.62 along a and 1.32 along b, with a root mean square of 1.61. On their own k-mesh, these sums have 0.80 states per eV and atom at the Fermi level.", "The resistivity times λ is 29.9 × 10⁻¹⁶ Ω m² along c, 35.5 along a and 49.2 along b, with a harmonic mean of 36.6.", "The remaining notes are on the crystal's structure and ground state.", "Spin–orbit coupling takes the ground state's density of states at the Fermi level from 0.89 to 4.74 per eV per atom. So large a change may come from a sharp peak, and is then unreliable."]}, "run_times": {"this_property": ["r²SCAN single point with band energies, 8 runs (16 atoms, 120 k-points): from 24 s (bands at 42 k-points) to 81 s (bands at 320 k-points) on 16 vCPUs, summing to 7.2 min.", "BoltzTraP2, band interpolation and Boltzmann transport, 4 runs (16 atoms): from 8 s (90 bands, 42 irreducible k-points) to 13 s (91 bands, 616 irreducible k-points) on 4 vCPUs (AMD EPYC), summing to 39 s.", "Together these used 2.0 vCPU-hours."]}}